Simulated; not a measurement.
{"formula": "FeRh4ZnIn2", "space_group": "P4/mmm", "property": "relaxed structure and formation energy", "method": {"name": "r²SCAN", "program": "dft", "known_error": "On magnetic metals in our tests, it missed measured formation enthalpies by 0.08 eV per atom and volumes by 2% on average. Its competing phases and elements may have used any of our builds. Put on one zero, their energies agreed within 0.13 meV per atom in nine of ten, but about one magnetic run in fifty ended in another state."}, "notes": ["A learned potential took the relaxation's first steps, and DFT finished it. No distortion of lower symmetry was looked for, except any that an order of spins or orbitals brings, so the crystal may be unstable against one.", "The hull is built from a list of measured and predicted phases of these elements, in the same method. Most of those were relaxed by a learned potential and then loosely by DFT, which in a few left the potential's cell as it was.", "In our tests the cohesive energies of 22 transition metals missed by 0.4 eV per atom on average, and a compound carries its elements' errors in proportion.", "The states at the Fermi level are averaged over about 0.1 eV.", "A label such as In1 counts that element's sites, in the structure's order.", "Our list of phases has no other structure of this formula, so none was compared.", "r²SCAN puts the magnetic metals Cr, Fe and Co too low in energy beside many of their compounds, so one that has been made can seem unstable, most of all where that element is among its competing phases. In our tests, the formation energies of CoSb, Co₂P, Zr₂Co, HfCo₂, FeGe, FeSi and Cr₃Si lay about 0.1 to 0.2 eV per atom above measured ones, but those of Pt's alloys with Cr or Fe (CrPt₃, FePt, FePt₃ and Fe₃Pt) lay about as far below.", "r²SCAN can give a metal moments that are too large, or that the real one lacks, and can choose the wrong order."], "values": {"formation_energy_eV_per_atom": -0.442, "energy_above_hull_meV_per_atom": 16, "cohesive_energy_eV_per_atom": 4.53, "band_gap_eV": 0.0, "states_at_fermi_level_per_eV_per_atom": 0.18, "unenhanced_sommerfeld_coefficient_mJ_per_K2_per_mol_of_atoms": 0.42, "density_g_per_cm3": 10.62, "volume_Å3_per_atom": 14.9, "magnetic_order": "ferromagnetic", "kind_of_order_is_decided_in_this_method": true, "net_moment_μB_per_formula_unit": 4.53, "dimensions_of_bonding": 3, "is_polar": false, "nearest_neighbours_Å": {"Fe–Rh": 2.68, "Rh–In": 2.68, "Rh–Zn": 2.69}, "neighbours": {"Fe": "8 Rh at 2.68 Å and 6 In at 3.10 Å", "Rh": "2 Fe at 2.68 Å, 4 In (2 at 2.68 and 2 at 2.69 Å), 2 Zn at 2.69 Å and 6 Rh (1 at 3.08, 4 at 3.10 and 1 at 3.13 Å)", "Zn": "8 Rh at 2.69 Å and 6 In at 3.10 Å", "In1": "8 Rh at 2.69 Å, 4 Zn at 3.10 Å and 2 Fe at 3.10 Å", "In2": "8 Rh at 2.68 Å, 4 Fe at 3.10 Å and 2 Zn at 3.10 Å"}, "lowest_mixture_of_other_formulas": [{"formula": "Rh4ZnIn3", "space_group": "P4/mmm", "share_of_atoms": 0.667, "formation_energy_eV_per_atom": -0.517, "structure_is_from": "Alexandria"}, {"formula": "Fe3Rh4Zn", "space_group": "R-3m", "share_of_atoms": 0.333, "formation_energy_eV_per_atom": -0.339, "structure_is_by_analogy": true}], "energy_above_that_mixture_meV_per_atom": 16}, "structure": {"cell": {"a": 4.383, "c": 6.205}, "sites": [["Fe", "1a", 0, 0, 0], ["Rh", "4i", 0, 0.5, 0.248], ["Zn", "1d", 0.5, 0.5, 0.5], ["In", "1b", 0, 0, 0.5], ["In", "1c", 0.5, 0.5, 0]], "relaxed_in": "r²SCAN", "before_relaxation": {"source": "a calculated one from the Open Quantum Materials Database", "space_group": "P4/mmm", "cell": {"a": 4.442, "c": 6.174}, "sites": [["Fe", "1a", 0, 0, 0], ["Rh", "4i", 0, 0.5, 0.2452], ["Zn", "1d", 0.5, 0.5, 0.5], ["In", "1b", 0, 0, 0.5], ["In", "1c", 0.5, 0.5, 0]]}}, "notes_on_the_results": {"notes": ["The formation energy is relative to ferromagnetic bcc Fe, fcc Rh, hcp Zn and tetragonal In."]}, "run_times": {"relaxation_and_ground_state": ["The learned potential PET-OMat, first guess at the structure, which DFT may not use (8 atoms): 6 s on 4 vCPUs (AMD EPYC).", "r²SCAN single point, 8 runs: from 7 s (8 atoms, 72 k-points, spin-polarised) to 30 s (8 atoms, 720 k-points, spin-polarised) on 4 vCPUs (AMD EPYC), summing to 2.2 min.", "r²SCAN single point, 4 runs (spin-polarised): from 11 s (16 atoms, 128 k-points, light settings) to 24 s (32 atoms, 64 k-points, light settings) on 16 vCPUs (AMD EPYC), summing to 59 s.", "r²SCAN relaxation (8 atoms, 294 k-points, spin-polarised, 5 steps): 5 s on 16 vCPUs (AMD EPYC).", "r²SCAN single point with band energies (8 atoms, 720 k-points, bands at 186 k-points, spin-polarised): 13 s on 16 vCPUs (AMD EPYC).", "Together these used 30 vCPU-minutes."]}}